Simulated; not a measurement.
{"step": "Ta((CH3)3CN)(HN(CH3)2)(N(CH3)2)2N* → Ta((CH3)3CN)(N(CH3)2)2N* + HN(CH3)2*", "face": "ε-TaN(10-11)", "about": "Part of a network of reactions for the thermal atomic layer deposition of TaN on itself. The slab was cut from the crystal at rev-vdW-DF2's lattice (a = 5.210, c = 2.913 Å), and is 9.2 Å thick, with its lowest 58% of atoms held and N outermost. In rev-vdW-DF2 it had the lowest surface energy of 12 endings with the film's own formula, of 4 low-index faces that aren't polar, each in its smallest cell. In rev-vdW-DF2's tests of this slab with Cl, CO and an adatom, a finer k-mesh than the energies' moved an energy of adsorption by up to 0.02 eV (0.7%), a wider cell (where the site was the same) by 0.006 eV (0.3%), and more held layers by 0.03 eV (1.1%), where the percentages are of those energies' mean size. Vibrations are taken on a rigid slab, so by the reduced mass the stretch of a bond to one of its N, other than H's, can be a quarter or more too low. The film is taken to be this form of the crystal, though it may grow in another, or be amorphous.", "method": "Plane-wave PAW DFT in our DFT code. rev-vdW-DF2 made the structures and vibrations, from starts that learned potentials proposed, and r²SCAN+rVV10, optB88-vdW and RPBE are single points on those structures. optB88-vdW is close kin to rev-vdW-DF2, so their agreement shows little, and RPBE has no dispersion, so it binds large fragments too weakly. A star marks what is adsorbed. Each fragment is alone in its cell on a clean face, where a film that grows is crowded and rough. Energies are electronic, with no zero-point energy unless they say so. The slab is Ta84N84, with its lowest 98 atoms held, in a cell of 1.96 nm² by 27.5 Å, with a dipole correction. Its k-mesh is 2×2 shifted for structures and 2×2 shifted for energies, which are extrapolated from a Gaussian smearing of 0.2 eV. Each energy had a search for lower electronic states. rev-vdW-DF2's also tested for a magnet, and the other methods have spin only where it found one. Wavenumbers are with the slab held still, so by the reduced mass the stretch of a bond to one of its atoms is too low, by up to about half where that atom is much the lighter. Reactants and products are each at their lowest found, and apart, from runs that aren't among those timed here. Atoms count as bonded within 1.22 times the sum of their covalent radii plus 0.1 Å, and hollows of different stacking aren't told apart.", "search": "The learned potential PET-MAD began 18 scans and 40 guesses with the bonds half made, and refined the lowest, which it also tried at 24 other places. Another learned potential climbed from 32 copies of the lowest tops. DFT tried 3 of the lowest paths, and a lower one may exist. Moves between sites and conformers are taken to be faster than the step. One calculator jumped between all these structures, which is the likely cause of any warning on its trajectory's energy.", "known_errors": ["Against 15 barriers of small molecules on Ru, Rh, Ir and NiAl, derived from measurements (three are those of functionals that match molecular beams, one of them RPBE), the mean absolute error was 0.41 eV (46% of the mean size) in rev-vdW-DF2, 0.50 (55%) in r²SCAN+rVV10, 0.35 (39%) in optB88-vdW and 0.16 (18%) in RPBE. On average rev-vdW-DF2 put the 7 from the gas 0.56 eV (77%) too low, the 5 splittings on the surface 0.29 eV (31%) too low and the 3 recombinations 0.28 eV (22%) too high. In rev-vdW-DF2, 29 differences between them of over 0.2 eV (0.87 on average) were 58% off, and 86% had the right sign. So rev-vdW-DF2 missed our pass mark (0.2 eV and 25%, with differences under 50% off and 85% right in sign). RPBE met it. Trends between faces are barely tested. No measured case had a halogen, a precursor or a large ligand, or was on Mo or a silicide.", "In all 26 whole reactions that were checked against tabulated enthalpies (of metal halides, carbonyls and RuO₄), all four methods put the way from the gaseous precursor to the film too far uphill, by a mean 1.6 to 1.9 eV a molecule (47% to 57% of the mean size). Their spread doesn't show this error, and how it's shared among the steps is unknown.", "A random 162 steps were searched again on PET-MAD alone, about three times as hard and from another seed. In rev-vdW-DF2 its top was over 0.1 eV lower (about 14% of a typical barrier) in 24, and that much higher in 11. Only 10 of the lower ones were converged saddles that lead to the products, and those were at most 0.5 eV lower.", "As a test of the program alone, VASP made r²SCAN+rVV10 single points on the same structures for 1099 steps of smaller fragments without spin. Its barriers differed from our DFT code's by a mean 0.004 eV (0.6% of their mean size), and by at most 0.03."], "outcome": "The top is a saddle that was converged on DFT's forces, with a negative curvature along its mode. DFT relaxations from its two sides gave the structures before and after it. Those could stop at 0.05 eV/Å, so either may be a shelf and no true minimum.", "top_above_the_reactants_eV": {"rev-vdW-DF2": 0.39, "r²SCAN+rVV10": 0.4, "optB88-vdW": 0.4, "RPBE": 0.29, "range": "0.11 eV, 30% of their mean size (0.01 eV without RPBE)"}, "reaction_energy_eV": {"rev-vdW-DF2": -1.59, "r²SCAN+rVV10": -1.63, "optB88-vdW": -1.56, "RPBE": -1.81, "range": "0.25 eV, 15% of their mean size (0.07 eV without RPBE)", "signs": "agree"}, "rates": {"about": "By transition-state theory, at kT/h over the highest in free energy of the top and the two sides, with no tunnelling, diffusion or count of equivalent paths. Where two fragments meet, a constant is per site, and is to be multiplied by both coverages. The adsorbate's atoms vibrate harmonically on a rigid slab, with imaginary modes and those under 50 cm⁻¹ raised to that, which understates the entropy of what is loosely bound.", "°C": [200, 300, 400], "forward": {"rev-vdW-DF2_zero_point_change_to_the_top_eV": -0.06, "rev-vdW-DF2_prefactor_over_the_top_at_300_°C_per_s": "2.0e+13", "log10_rate_constant_per_s": {"rev-vdW-DF2": [9.7, 10.4, 10.9], "r²SCAN+rVV10": [9.6, 10.3, 10.8], "optB88-vdW": [9.6, 10.3, 10.8], "RPBE": [10.9, 11.3, 11.7], "range": [1.3, 1.0, 0.9], "range_without_RPBE": [0.1, 0.1, 0.1]}}, "backward": {"rev-vdW-DF2_zero_point_change_to_the_top_eV": 0.02, "rev-vdW-DF2_prefactor_over_the_top_at_300_°C_per_s": "7.4e+11", "log10_rate_constant_per_s": {"rev-vdW-DF2": [-9.4, -5.7, -3.1], "r²SCAN+rVV10": [-9.9, -6.2, -3.5], "optB88-vdW": [-9.2, -5.5, -3.0], "RPBE": [-10.7, -6.7, -4.0], "range": [1.5, 1.2, 1.0], "range_without_RPBE": [0.7, 0.7, 0.5]}}}, "in_rev-vdW-DF2": {"apart": {"Ta((CH3)3CN)(HN(CH3)2)(N(CH3)2)2N*": "Ta to 1 N and 2 Ta; N to 1 Ta; N to 2 Ta", "Ta((CH3)3CN)(N(CH3)2)2N*": "Ta to 1 N and 2 Ta; N to 1 Ta; N to 2 Ta", "HN(CH3)2*": "N to 1 Ta"}, "along_the_path": {"before": {"eV_against_the_top_on_the_structures_mesh": -0.39, "parting_Ta1–N20_Å": 2.37, "bonded": "Ta to 1 N and 2 Ta; N to 1 Ta; N to 2 Ta"}, "top": {"eV_against_the_top_on_the_structures_mesh": 0.0, "parting_Ta1–N20_Å": 3.18, "bonded": "Ta to 1 N and 2 Ta; N to 1 Ta; N to 2 Ta"}, "after": {"eV_against_the_top_on_the_structures_mesh": -0.99, "parting_Ta1–N20_Å": 4.05, "bonded": "Ta to 1 N and 2 Ta; N to 1 Ta (×2); N to 2 Ta"}}, "at_the_top": {"bonds_to_the_slab_Å": {"Ta1–N(s)": [2.37], "Ta1–Ta(s)": [3.24, 3.25], "N30–Ta(s)": [2.21], "N44–Ta(s)": [1.99, 2.08]}, "own_bonds_Å": {"C2–C6": 1.54, "C6–C7": 1.54, "C6–C11": 1.54, "Ta1–N15": 1.8, "C6–N15": 1.44, "C16–N20": 1.46, "N20–C22": 1.45, "Ta1–N30": 2.21, "C26–N30": 1.48, "N30–C31": 1.49, "Ta1–N39": 2.03, "C35–N39": 1.46, "N39–C40": 1.46, "Ta1–N44": 2.08}, "bader_charge_e": -0.98, "bader_charges_e": {"Ta1": 2.37, "C2": 0.03, "C6": 0.41, "C7": 0.0, "C11": 0.03, "N15": -1.16, "C16": 0.34, "N20": -0.99, "C22": 0.29, "C26": 0.31, "N30": -1.2, "C31": 0.28, "C35": 0.34, "N39": -1.12, "C40": 0.33, "N44": -1.51}, "work_function_eV": {"clean": 4.27, "with_it": 3.81}, "d_band_centre_of_the_bonded_atoms_when_clean_eV": 0.88, "largest_move_of_a_slab_atom_Å": 0.14, "wavenumbers_cm-1": "76i 36 40 45 59 67 74 77 92 94 105 117 124 142 169 180 191 191 205 216 235 241 243 246 252 259 272 283 292 295 299 312 312 324 331 356 359 363 380 443 475 484 516 526 539 579 676 729 784 879 880 896 911 931 955 987 999 1004 1012 1026 1060 1062 1072 1088 1107 1118 1121 1126 1130 1137 1185 1195 1197 1212 1218 1231 1313 1335 1339 1361 1374 1385 1392 1398 1403 1407 1412 1414 1416 1417 1422 1424 1427 1431 1433 1435 1437 1440 1441 1447 1449 1457 1465 1474 2695 2821 2855 2863 2866 2887 2893 2894 2896 2920 2931 2937 2951 2955 2961 2974 2979 2986 2991 3002 3008 3011 3013 3017 3019 3029 3074 3321", "structure_Å": "Ta1 0.00 0.00 1.95; C2 -2.57 0.95 4.96; H3 -1.96 0.41 5.70; H4 -3.56 1.15 5.39; H5 -2.08 1.92 4.75; C6 -2.70 0.13 3.66; C7 -3.59 0.90 2.66; H8 -3.12 1.86 2.40; H9 -4.58 1.11 3.09; H10 -3.75 0.29 1.76; C11 -3.35 -1.23 3.97; H12 -2.72 -1.80 4.67; H13 -3.49 -1.81 3.05; H14 -4.34 -1.08 4.44; N15 -1.39 -0.06 3.09; C16 -0.38 4.21 2.95; H17 -1.45 3.97 2.93; H18 -0.24 5.20 2.48; H19 -0.05 4.28 4.00; N20 0.35 3.14 2.28; H21 -0.11 2.86 1.41; C22 1.76 3.41 2.11; H23 1.96 4.38 1.57; H24 2.26 3.52 3.09; H25 2.26 2.55 1.62; C26 -0.75 -3.01 2.14; H27 -1.69 -2.68 1.69; H28 -0.58 -4.06 1.87; H29 -0.85 -2.91 3.24; N30 0.38 -2.16 1.68; C31 1.59 -2.60 2.43; H32 1.74 -3.68 2.28; H33 2.49 -2.09 2.07; H34 1.46 -2.39 3.51; C35 1.29 0.75 4.63; H36 1.63 1.79 4.83; H37 1.87 0.09 5.31; H38 0.23 0.68 4.89; N39 1.51 0.39 3.24; C40 2.95 0.39 2.98; H41 3.45 -0.39 3.59; H42 3.17 0.20 1.92; H43 3.42 1.35 3.26; N44 -1.12 1.02 0.52; Ta(s) 0.01 0.79 -1.20; Ta(s) 0.91 -1.98 -0.46; N(s) 1.47 -0.08 0.09; Ta(s) -2.68 1.79 -0.46"}}, "notes": ["Whatever has over nine atoms other than H is in a wider cell than the rest. Each energy is taken against its own cell's clean slab."], "run_times": ["a search for a fragment's poses with the learned potential PET-MAD (212 atoms): 3,743 s on 16 vCPUs (Intel Xeon).", "a search for a step's saddles with the learned potential PET-MAD (212 atoms): 3,704 s on 16 vCPUs (AMD EPYC).", "rev-vdW-DF2 search for a saddle and its ends in our DFT code, with the learned potential PET-MAD choosing the steps (212 atoms): 8,142 s on 16 vCPUs (Intel Xeon).", "rev-vdW-DF2 relaxation of a slab in our DFT code (168 atoms): 202 s on 16 vCPUs (Intel Xeon).", "a run of our DFT code that needed more memory, 2 runs (168 to 212 atoms): 312 to 518 s each on 16 vCPUs (AMD EPYC).", "rev-vdW-DF2 single point on a slab in our DFT code, with a search for lower electronic states, 2 runs (168 to 212 atoms): 535 to 890 s each on 32 vCPUs (AMD EPYC).", "r²SCAN+rVV10 single point on a slab in our DFT code, with a search for lower electronic states, 2 runs (168 to 212 atoms): 411 to 1,000 s each on 16 vCPUs (AMD EPYC, Intel Xeon).", "optB88-vdW single point on a slab in our DFT code, with a search for lower electronic states, 2 runs (168 to 212 atoms): 238 to 496 s each on 16 vCPUs (AMD EPYC, Intel Xeon).", "RPBE single point on a slab in our DFT code, with a search for lower electronic states, 2 runs (168 to 212 atoms): 279 to 431 s each on 16 vCPUs (AMD EPYC, Intel Xeon).", "rev-vdW-DF2 single point on a slab in our DFT code, with a search for lower electronic states (168 atoms): 192 s on 16 vCPUs (AMD EPYC).", "searches for saddles and their ends with a learned potential, and not DFT (212 atoms): 42 s on one shared H100.", "rev-vdW-DF2 force constants of an adsorbate by finite differences in our DFT code, 8 runs (212 atoms): 3,006 to 8,199 s each on 16 vCPUs (AMD EPYC, Intel Xeon)."]}